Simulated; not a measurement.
{"series": "A radical breaks one of a surface atom's bonds (the surface: Si(111), with one H on each top Si atom; the site: 1; the bond: to *Si (a back bond); the atom's end groups: Br₃; the atom's bonds to the solid: 1; the atom that the radical attacks: the reacting one; the added atom: Ge)", "what_changes": "the etchant", "about": "These values are gathered from the members' own records, and the series may have further members that aren't given here. A pair of members is compared in the methods that have both. The methods disagree on it if two put it in opposite orders, each by more than any stated margin, and it's otherwise too close to tell if one is within that margin. Signs are counted likewise. A percentage is null where the mean size is within the margin. Agreement between methods doesn't show that they're right.", "quantities": [{"quantity": "the barrier from the lowest earlier minimum on the surface to the saddle, in eV", "methods_and_checks": ["Plane-wave PAW DFT on slabs in the DFT code, with no zero-point terms. A learned potential proposed the structures, r²SCAN+rVV10 converged them, and any other method is a single point on those. For five abstractions of H from silanes and germane by H or Br atoms in the gas, whose measured activation energies are 0.03 to 0.22 eV, r²SCAN+rVV10 and HSE06-D3(BJ) gave no barrier, and CCSD(T) on r²SCAN+rVV10's paths was 67% too low, so all missed our mark. The highest step of one atom's removal didn't predict the measured activation energies of eight whole etches of Si and SiO₂, and missed our mark. Three of those, all by halogens or their atoms, had a stage for which no path to a stable product was found, and the other five were off by 0.8 eV on average (about 80%). RPBE has no dispersion term, so can put a state that dispersion binds, as it does a large adsorbed molecule, far too high. The methods' agreement is therefore also counted without it. A value “on a cluster” is a hybrid's on the slab, corrected to the named method on a cluster that is cut from it, and so isn't independent of that hybrid's."], "members": [{"member": "Br", "note": "Its own record lists a doubt. One of its states has partly filled levels, and so no true spin state. Its path was found by leading the etchant in along one line, and a free one may react elsewhere first.", "r²SCAN+rVV10": 0.56, "HSE06-D3(BJ)": 0.78, "rev-vdW-DF2": 0.47, "RPBE": 0.59, "ωB97M-V on a cluster": 0.83}, {"member": "H", "note": "Its own record lists a doubt. One of its states has partly filled levels, and so no true spin state. Its path was found by leading the etchant in along one line, and a free one may react elsewhere first.", "r²SCAN+rVV10": 0.22, "CCSD(T) on a cluster": 0.45, "HSE06-D3(BJ)": 0.31, "rev-vdW-DF2": 0.23, "RPBE": 0.29, "ωB97M-V on a cluster": 0.41}], "agreement": {"margin": 0.03, "all methods but RPBE and ωB97M-V on a cluster and CCSD(T) on a cluster": {"on_each_member's_sign": {"agree": 2, "disagree": 0}, "on_each_pair's_order": {"agree": 1, "disagree": 0}}, "all methods": {"on_each_member's_sign": {"agree": 2, "disagree": 0}, "on_each_pair's_order": {"agree": 1, "disagree": 0}}, "HSE06-D3(BJ) against r²SCAN+rVV10": {"on_each_member's_sign": {"agree": 2, "disagree": 0}, "on_each_pair's_order": {"agree": 1, "disagree": 0}, "mean_difference": 0.155, "mean_absolute_difference_as_percent_of_the_mean_size": 39.7, "mean_absolute_difference_in_changes_between_members_as_percent_of_their_mean_size": 38.2}, "rev-vdW-DF2 against r²SCAN+rVV10": {"on_each_member's_sign": {"agree": 2, "disagree": 0}, "on_each_pair's_order": {"agree": 1, "disagree": 0}, "mean_difference": -0.04, "mean_absolute_difference_as_percent_of_the_mean_size": 12.8, "mean_absolute_difference_in_changes_between_members_as_percent_of_their_mean_size": 29.4}, "RPBE against r²SCAN+rVV10": {"on_each_member's_sign": {"agree": 2, "disagree": 0}, "on_each_pair's_order": {"agree": 1, "disagree": 0}, "mean_difference": 0.05, "mean_absolute_difference_as_percent_of_the_mean_size": 12.8, "mean_absolute_difference_in_changes_between_members_as_percent_of_their_mean_size": 11.8}, "ωB97M-V on a cluster against r²SCAN+rVV10": {"on_each_member's_sign": {"agree": 2, "disagree": 0}, "on_each_pair's_order": {"agree": 1, "disagree": 0}, "mean_difference": 0.23, "mean_absolute_difference_as_percent_of_the_mean_size": 59.0, "mean_absolute_difference_in_changes_between_members_as_percent_of_their_mean_size": 23.5}}}, {"quantity": "the largest rise on the whole way from the reactants to the products, any desorption included, in eV", "methods_and_checks": ["Plane-wave PAW DFT on slabs in the DFT code, with no zero-point terms. A learned potential proposed the structures, r²SCAN+rVV10 converged them, and any other method is a single point on those. For five abstractions of H from silanes and germane by H or Br atoms in the gas, whose measured activation energies are 0.03 to 0.22 eV, r²SCAN+rVV10 and HSE06-D3(BJ) gave no barrier, and CCSD(T) on r²SCAN+rVV10's paths was 67% too low, so all missed our mark. The highest step of one atom's removal didn't predict the measured activation energies of eight whole etches of Si and SiO₂, and missed our mark. Three of those, all by halogens or their atoms, had a stage for which no path to a stable product was found, and the other five were off by 0.8 eV on average (about 80%). RPBE has no dispersion term, so can put a state that dispersion binds, as it does a large adsorbed molecule, far too high. The methods' agreement is therefore also counted without it. A value “on a cluster” is a hybrid's on the slab, corrected to the named method on a cluster that is cut from it, and so isn't independent of that hybrid's."], "members": [{"member": "Br", "note": "Its own record lists a doubt. One of its states has partly filled levels, and so no true spin state. Its path was found by leading the etchant in along one line, and a free one may react elsewhere first.", "r²SCAN+rVV10": 0.56, "HSE06-D3(BJ)": 0.78, "rev-vdW-DF2": 0.47, "RPBE": 0.59, "ωB97M-V on a cluster": 0.83}, {"member": "H", "note": "Its own record lists a doubt. One of its states has partly filled levels, and so no true spin state. Its path was found by leading the etchant in along one line, and a free one may react elsewhere first.", "r²SCAN+rVV10": 0.35, "CCSD(T) on a cluster": 0.51, "HSE06-D3(BJ)": 0.59, "rev-vdW-DF2": 0.37, "RPBE": 0.36, "ωB97M-V on a cluster": 0.52}], "agreement": {"margin": 0.03, "all methods but RPBE and ωB97M-V on a cluster and CCSD(T) on a cluster": {"on_each_member's_sign": {"agree": 2, "disagree": 0}, "on_each_pair's_order": {"agree": 1, "disagree": 0}}, "all methods": {"on_each_member's_sign": {"agree": 2, "disagree": 0}, "on_each_pair's_order": {"agree": 1, "disagree": 0}}, "HSE06-D3(BJ) against r²SCAN+rVV10": {"on_each_member's_sign": {"agree": 2, "disagree": 0}, "on_each_pair's_order": {"agree": 1, "disagree": 0}, "mean_difference": 0.23, "mean_absolute_difference_as_percent_of_the_mean_size": 50.5, "mean_absolute_difference_in_changes_between_members_as_percent_of_their_mean_size": 9.5}, "rev-vdW-DF2 against r²SCAN+rVV10": {"on_each_member's_sign": {"agree": 2, "disagree": 0}, "on_each_pair's_order": {"agree": 1, "disagree": 0}, "mean_difference": -0.035, "mean_absolute_difference_as_percent_of_the_mean_size": 12.1, "mean_absolute_difference_in_changes_between_members_as_percent_of_their_mean_size": 52.4}, "RPBE against r²SCAN+rVV10": {"on_each_member's_sign": {"agree": 2, "disagree": 0}, "on_each_pair's_order": {"agree": 1, "disagree": 0}, "mean_difference": 0.02, "mean_absolute_difference_as_percent_of_the_mean_size": 4.4, "mean_absolute_difference_in_changes_between_members_as_percent_of_their_mean_size": 9.5}, "ωB97M-V on a cluster against r²SCAN+rVV10": {"on_each_member's_sign": {"agree": 2, "disagree": 0}, "on_each_pair's_order": {"agree": 1, "disagree": 0}, "mean_difference": 0.22, "mean_absolute_difference_as_percent_of_the_mean_size": 48.4, "mean_absolute_difference_in_changes_between_members_as_percent_of_their_mean_size": 47.6}}}, {"quantity": "the saddle's energy from the gas, in eV", "methods_and_checks": ["Plane-wave PAW DFT on slabs in the DFT code, with no zero-point terms. A learned potential proposed the structures, r²SCAN+rVV10 converged them, and any other method is a single point on those. For five abstractions of H from silanes and germane by H or Br atoms in the gas, whose measured activation energies are 0.03 to 0.22 eV, r²SCAN+rVV10 and HSE06-D3(BJ) gave no barrier, and CCSD(T) on r²SCAN+rVV10's paths was 67% too low, so all missed our mark. The highest step of one atom's removal didn't predict the measured activation energies of eight whole etches of Si and SiO₂, and missed our mark. Three of those, all by halogens or their atoms, had a stage for which no path to a stable product was found, and the other five were off by 0.8 eV on average (about 80%). RPBE has no dispersion term, so can put a state that dispersion binds, as it does a large adsorbed molecule, far too high. The methods' agreement is therefore also counted without it. A value “on a cluster” is a hybrid's on the slab, corrected to the named method on a cluster that is cut from it, and so isn't independent of that hybrid's."], "members": [{"member": "Br", "note": "Its own record lists a doubt. One of its states has partly filled levels, and so no true spin state. Its path was found by leading the etchant in along one line, and a free one may react elsewhere first.", "r²SCAN+rVV10": 0.11, "HSE06-D3(BJ)": 0.37, "rev-vdW-DF2": -0.06, "RPBE": 0.41, "ωB97M-V on a cluster": 0.55}, {"member": "H", "note": "Its own record lists a doubt. One of its states has partly filled levels, and so no true spin state. Its path was found by leading the etchant in along one line, and a free one may react elsewhere first.", "r²SCAN+rVV10": 0.16, "CCSD(T) on a cluster": 0.44, "HSE06-D3(BJ)": 0.29, "rev-vdW-DF2": 0.08, "RPBE": 0.36, "ωB97M-V on a cluster": 0.45}], "agreement": {"margin": 0.03, "all methods but RPBE and ωB97M-V on a cluster and CCSD(T) on a cluster": {"on_each_member's_sign": {"agree": 1, "disagree": 1}, "on_each_pair's_order": {"agree": 0, "disagree": 1}}, "all methods": {"on_each_member's_sign": {"agree": 1, "disagree": 1}, "on_each_pair's_order": {"agree": 0, "disagree": 1}}, "HSE06-D3(BJ) against r²SCAN+rVV10": {"on_each_member's_sign": {"agree": 2, "disagree": 0}, "on_each_pair's_order": {"agree": 0, "disagree": 1}, "mean_difference": 0.195, "mean_absolute_difference_as_percent_of_the_mean_size": 144.4, "mean_absolute_difference_in_changes_between_members_as_percent_of_their_mean_size": 260.0}, "rev-vdW-DF2 against r²SCAN+rVV10": {"on_each_member's_sign": {"agree": 1, "disagree": 1}, "on_each_pair's_order": {"agree": 1, "disagree": 0}, "mean_difference": -0.125, "mean_absolute_difference_as_percent_of_the_mean_size": 92.6, "mean_absolute_difference_in_changes_between_members_as_percent_of_their_mean_size": 180.0}, "RPBE against r²SCAN+rVV10": {"on_each_member's_sign": {"agree": 2, "disagree": 0}, "on_each_pair's_order": {"agree": 0, "disagree": 1}, "mean_difference": 0.25, "mean_absolute_difference_as_percent_of_the_mean_size": 185.2, "mean_absolute_difference_in_changes_between_members_as_percent_of_their_mean_size": 200.0}, "ωB97M-V on a cluster against r²SCAN+rVV10": {"on_each_member's_sign": {"agree": 2, "disagree": 0}, "on_each_pair's_order": {"agree": 0, "disagree": 1}, "mean_difference": 0.365, "mean_absolute_difference_as_percent_of_the_mean_size": 270.4, "mean_absolute_difference_in_changes_between_members_as_percent_of_their_mean_size": 300.0}}}, {"quantity": "the adsorption energy, in eV", "methods_and_checks": ["Plane-wave PAW DFT on slabs in the DFT code, with no zero-point terms. A learned potential proposed the structures, r²SCAN+rVV10 converged them, and any other method is a single point on those. For five abstractions of H from silanes and germane by H or Br atoms in the gas, whose measured activation energies are 0.03 to 0.22 eV, r²SCAN+rVV10 and HSE06-D3(BJ) gave no barrier, and CCSD(T) on r²SCAN+rVV10's paths was 67% too low, so all missed our mark. The highest step of one atom's removal didn't predict the measured activation energies of eight whole etches of Si and SiO₂, and missed our mark. Three of those, all by halogens or their atoms, had a stage for which no path to a stable product was found, and the other five were off by 0.8 eV on average (about 80%). RPBE has no dispersion term, so can put a state that dispersion binds, as it does a large adsorbed molecule, far too high. The methods' agreement is therefore also counted without it. A value “on a cluster” is a hybrid's on the slab, corrected to the named method on a cluster that is cut from it, and so isn't independent of that hybrid's."], "members": [{"member": "Br", "note": "Its own record lists a doubt. One of its states has partly filled levels, and so no true spin state.", "r²SCAN+rVV10": -0.44, "HSE06-D3(BJ)": -0.41, "rev-vdW-DF2": -0.54, "RPBE": -0.18, "ωB97M-V on a cluster": -0.28}, {"member": "H", "note": "Its own record lists a doubt. One of its states has partly filled levels, and so no true spin state.", "r²SCAN+rVV10": -0.06, "CCSD(T) on a cluster": -0.01, "HSE06-D3(BJ)": -0.02, "rev-vdW-DF2": -0.05, "RPBE": 0.07, "ωB97M-V on a cluster": 0.04}], "agreement": {"margin": 0.03, "all methods but RPBE and ωB97M-V on a cluster and CCSD(T) on a cluster": {"on_each_member's_sign": {"agree": 1, "disagree": 0, "too_close_to_tell": 1}, "on_each_pair's_order": {"agree": 1, "disagree": 0}}, "all methods": {"on_each_member's_sign": {"agree": 1, "disagree": 1}, "on_each_pair's_order": {"agree": 1, "disagree": 0}}, "HSE06-D3(BJ) against r²SCAN+rVV10": {"on_each_member's_sign": {"agree": 1, "disagree": 0, "too_close_to_tell": 1}, "on_each_pair's_order": {"agree": 1, "disagree": 0}, "mean_difference": 0.035, "mean_absolute_difference_as_percent_of_the_mean_size": 14.0, "mean_absolute_difference_in_changes_between_members_as_percent_of_their_mean_size": 2.6}, "rev-vdW-DF2 against r²SCAN+rVV10": {"on_each_member's_sign": {"agree": 2, "disagree": 0}, "on_each_pair's_order": {"agree": 1, "disagree": 0}, "mean_difference": -0.045, "mean_absolute_difference_as_percent_of_the_mean_size": 22.0, "mean_absolute_difference_in_changes_between_members_as_percent_of_their_mean_size": 28.9}, "RPBE against r²SCAN+rVV10": {"on_each_member's_sign": {"agree": 1, "disagree": 1}, "on_each_pair's_order": {"agree": 1, "disagree": 0}, "mean_difference": 0.195, "mean_absolute_difference_as_percent_of_the_mean_size": 78.0, "mean_absolute_difference_in_changes_between_members_as_percent_of_their_mean_size": 34.2}, "ωB97M-V on a cluster against r²SCAN+rVV10": {"on_each_member's_sign": {"agree": 1, "disagree": 1}, "on_each_pair's_order": {"agree": 1, "disagree": 0}, "mean_difference": 0.13, "mean_absolute_difference_as_percent_of_the_mean_size": 52.0, "mean_absolute_difference_in_changes_between_members_as_percent_of_their_mean_size": 15.8}}}, {"quantity": "the reaction energy, in eV", "methods_and_checks": ["Plane-wave PAW DFT on slabs in the DFT code, with no zero-point terms. A learned potential proposed the structures, r²SCAN+rVV10 converged them, and any other method is a single point on those. For five abstractions of H from silanes and germane by H or Br atoms in the gas, whose measured activation energies are 0.03 to 0.22 eV, r²SCAN+rVV10 and HSE06-D3(BJ) gave no barrier, and CCSD(T) on r²SCAN+rVV10's paths was 67% too low, so all missed our mark. The highest step of one atom's removal didn't predict the measured activation energies of eight whole etches of Si and SiO₂, and missed our mark. Three of those, all by halogens or their atoms, had a stage for which no path to a stable product was found, and the other five were off by 0.8 eV on average (about 80%). RPBE has no dispersion term, so can put a state that dispersion binds, as it does a large adsorbed molecule, far too high. The methods' agreement is therefore also counted without it. A value “on a cluster” is a hybrid's on the slab, corrected to the named method on a cluster that is cut from it, and so isn't independent of that hybrid's."], "members": [{"member": "Br", "note": "Its own record lists a doubt. One of its states has partly filled levels, and so no true spin state.", "r²SCAN+rVV10": -0.48, "HSE06-D3(BJ)": -0.12, "rev-vdW-DF2": -0.38, "RPBE": -1.08, "ωB97M-V on a cluster": -0.05}, {"member": "H", "note": "Its own record lists a doubt. One of its states has partly filled levels, and so no true spin state.", "r²SCAN+rVV10": -0.53, "CCSD(T) on a cluster": -0.3, "HSE06-D3(BJ)": -0.17, "rev-vdW-DF2": -0.54, "RPBE": -1.3, "ωB97M-V on a cluster": -0.29}], "agreement": {"margin": 0.03, "all methods but RPBE and ωB97M-V on a cluster and CCSD(T) on a cluster": {"on_each_member's_sign": {"agree": 2, "disagree": 0}, "on_each_pair's_order": {"agree": 1, "disagree": 0}}, "all methods": {"on_each_member's_sign": {"agree": 2, "disagree": 0}, "on_each_pair's_order": {"agree": 1, "disagree": 0}}, "HSE06-D3(BJ) against r²SCAN+rVV10": {"on_each_member's_sign": {"agree": 2, "disagree": 0}, "on_each_pair's_order": {"agree": 1, "disagree": 0}, "mean_difference": 0.36, "mean_absolute_difference_as_percent_of_the_mean_size": 71.3, "mean_absolute_difference_in_changes_between_members_as_percent_of_their_mean_size": 0.0}, "rev-vdW-DF2 against r²SCAN+rVV10": {"on_each_member's_sign": {"agree": 2, "disagree": 0}, "on_each_pair's_order": {"agree": 1, "disagree": 0}, "mean_difference": 0.045, "mean_absolute_difference_as_percent_of_the_mean_size": 10.9, "mean_absolute_difference_in_changes_between_members_as_percent_of_their_mean_size": 220.0}, "RPBE against r²SCAN+rVV10": {"on_each_member's_sign": {"agree": 2, "disagree": 0}, "on_each_pair's_order": {"agree": 1, "disagree": 0}, "mean_difference": -0.685, "mean_absolute_difference_as_percent_of_the_mean_size": 135.6, "mean_absolute_difference_in_changes_between_members_as_percent_of_their_mean_size": 340.0}, "ωB97M-V on a cluster against r²SCAN+rVV10": {"on_each_member's_sign": {"agree": 2, "disagree": 0}, "on_each_pair's_order": {"agree": 1, "disagree": 0}, "mean_difference": 0.335, "mean_absolute_difference_as_percent_of_the_mean_size": 66.3, "mean_absolute_difference_in_changes_between_members_as_percent_of_their_mean_size": 380.0}}}]}